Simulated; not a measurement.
{"material": "amorphous SiO₂/largely crystalline HfO₂ with an oxide layer of 50% Cs and 50% Gd", "family": "dipole layers between amorphous silica and largely crystalline hafnia", "design": {"dopant": "Gd", "codopant": "Cs", "share": 50}, "added_cations_1e14_per_cm2": {"Cs": 3.63, "Gd": 3.63}, "method": "Learned potentials made this structure. NEP89 quenched the two films, and PET-MAD relaxed them, and then, with every mass set to 25 u, melted the middle of the stack at 5000 K, held it at 3200 K for 4.5 ps, cooled it to 1400 K in 9 ps and then to 100 K, and relaxed it. r²SCAN in VASP at 420 eV (PAW, Γ point, dipole correction) then relaxed it for up to 12 steps, towards 0.12 eV/Å. Atoms tagged 0 stayed where the potentials put them, and those tagged 2 moved as one body. A threshold shift is the vacuum step of a blank, which is the same stack with a layer of HfO₂, less this stack's. The learned potential is poor for open 4f shells, so it melted Y in place of Gd, and only the DFT relaxation tells the two apart. There Gd is trivalent, with its 4f electrons held in the core, so their levels are left out of the gap. Our DFT code has no PAW file of Eu, Gd or Yb with 4f in the core, so VASP calculated these cells. The undoped ones are our DFT code's.", "check_against_measurements": "This method missed its check: for six elements, differences between mean shifts were 0.32 V off, where 0.25 was allowed and predicting no change gives 0.44. That supports a large change's direction, and not its size. The other quantities are unchecked. No measured shift was compared for Cs. Measured with Gd alone, in other stacks: about −0.35 V from a cap of unknown dose, though +0.11 V without the gate's silicon overlayer (Caraveo-Frescas et al., Applied Physics Letters, 2012).", "limits": "There is no silicon channel, gate metal or fixed charge, and the layer was put at the interface by hand. The potentials have no explicit long-range electrostatics. PET-MAD's energies favour large dipoles more than r²SCAN's do, so it probably exaggerates differences between layers. The slab's free faces can set its gap. The melt's height is fixed by an assumed volume for each oxide, which the added thickness mostly repeats.", "note": "This is one small glass. Its step scatters from glass to glass by 0.6 to 1.2 V, depending on the layer, so only the mean of many is a prediction. A state's shares are of its weight inside VASP's PAW spheres, and another division would give other shares.", "zero_of_the_shifts": "The blank only adds HfO₂ to HfO₂, which should shift nothing, yet its vacuum step lies 0.26 ± 0.05 V from that of the stack with no layer, for an unknown cause. So the zero of these shifts is unsure by about that much, and those from the blank were mostly more negative than the measured ones.", "threshold_shift_of_all_cells_V": {"mean": -1.103, "standard_error": 0.09, "cells": 126, "mean_from_the_stack_with_no_layer": -0.842}, "r2SCAN": {"vacuum_step_hafnia_less_silica_eV": -0.375, "slab_gap_eV": 3.524, "highest_filled_state_shares": {"O": 0.93, "Si": 0.0, "Hf": 0.04, "Gd": 0.03, "Cs": 0.0}, "lowest_empty_state_shares": {"O": 0.34, "Si": 0.14, "Hf": 0.11, "Gd": 0.34, "Cs": 0.08}, "threshold_shift_V": -1.218, "largest_force_left_eV_per_angstrom": 1.416, "dopants": {"Cs": {"effective_coordination_number": 6.87, "oxygen_bond_angstrom": 3.202, "share_of_its_oxygens_on_Si": 0.83, "share_of_its_oxygens_on_Hf": 0.2}, "Gd": {"effective_coordination_number": 5.44, "oxygen_bond_angstrom": 2.262, "share_of_its_oxygens_on_Si": 0.23, "share_of_its_oxygens_on_Hf": 0.86}}, "Si_O_Si_bridges": 45, "oxygens_on_one_Si": 7, "O_O_bonds": 0}, "structure_from_the_learned_potentials": {"cell_angstrom": [10.5, 10.5, 30.0], "elements": "O O O Si O O Si O O Si Si Si O O Si Si O Si O Si O Si Si Si O O Si O Si O O O Si Si O O Si O O Si O O Si O O O O O O O O O O Si O Si Si O O Si O O O O O O O O Si O O O O O O O Hf Hf Hf Hf Hf Hf O Hf O Hf O O O O Hf O Hf O O O Hf O O Hf O O O O O O Hf Hf O O O O Hf Hf O O O O O O O O O O Hf O O O O O Hf Hf Hf Hf O Hf O Hf O O O O O Hf O Gd Cs Cs O O O Gd O Gd Cs O Gd O Cs O", "tags": "1001000010000011101111011111001000101000010000101111001100011000011101012112222121111112122211222211221111112121212121112122212122112222121212211111111111111111", "positions_angstrom": [[2.079, 9.341, 12.642], [1.394, 6.51, 7.526], [8.62, 4.161, 5.269], [1.702, 7.751, 12.84], [8.257, 10.079, 8.808], [5.277, 7.773, 5.74], [3.845, 8.242, 6.308], [9.301, 0.424, 6.707], [5.016, 8.328, 10.235], [4.896, 7.31, 9.019], [1.675, 0.043, 8.894], [8.517, 4.153, 8.397], [9.757, 8.275, 7.44], [2.667, 0.768, 7.857], [8.062, 10.366, 10.385], [7.031, 2.504, 11.206], [5.623, 2.307, 12.063], [6.628, 7.547, 6.594], [4.325, 6.007, 9.913], [2.826, 0.063, 11.889], [4.008, 2.234, 9.99], [9.613, 7.672, 11.108], [4.367, 3.67, 6.311], [5.608, 9.31, 11.372], [8.238, 1.341, 11.149], [10.214, 4.485, 11.746], [8.777, 4.932, 11.332], [1.67, 7.355, 14.397], [2.022, 5.938, 6.144], [6.277, 7.185, 8.161], [8.977, 9.198, 11.073], [3.202, 4.806, 6.177], [3.911, 0.792, 6.847], [8.727, 9.536, 7.358], [6.517, 2.646, 9.644], [3.847, 7.892, 7.912], [3.227, 10.478, 15.88], [3.892, 2.138, 5.889], [4.679, 3.568, 7.901], [0.535, 7.675, 8.247], [0.061, 2.708, 6.438], [7.63, 3.858, 11.863], [7.195, 4.681, 5.939], [7.486, 8.92, 6.527], [1.434, 8.998, 8.49], [0.747, 5.16, 5.427], [4.611, 9.725, 15.329], [3.81, 9.864, 6.066], [10.415, 7.252, 9.712], [6.468, 10.329, 10.484], [6.424, 8.754, 12.595], [2.936, 1.682, 12.306], [7.202, 4.192, 7.477], [10.064, 4.243, 6.088], [8.512, 6.562, 11.552], [3.984, 5.839, 11.572], [5.148, 2.332, 8.829], [7.341, 6.294, 5.878], [0.371, 0.977, 8.693], [4.085, 2.615, 11.582], [2.126, 0.119, 10.42], [2.702, 7.331, 5.554], [9.688, 4.899, 7.54], [8.979, 2.593, 8.513], [5.714, 4.137, 5.461], [2.597, 6.71, 11.908], [3.639, 4.189, 11.74], [8.409, 4.92, 9.74], [9.943, 1.676, 7.562], [5.036, 6.208, 12.684], [5.21, 1.019, 7.843], [4.356, 10.155, 11.908], [10.015, 0.801, 24.731], [3.612, 1.122, 16.984], [1.148, 4.698, 19.133], [1.266, 3.194, 22.715], [3.018, 4.611, 23.197], [1.266, 1.949, 24.303], [8.272, 7.193, 24.306], [1.994, 7.329, 16.451], [6.518, 4.612, 23.196], [8.495, 3.234, 20.446], [4.606, 4.364, 18.95], [8.316, 8.077, 20.663], [9.645, 10.414, 17.272], [4.735, 8.163, 20.621], [4.765, 6.986, 18.654], [8.277, 8.443, 22.724], [8.583, 4.494, 18.915], [1.268, 5.722, 22.916], [10.019, 9.858, 23.209], [1.269, 8.443, 22.723], [1.251, 3.37, 20.621], [10.123, 7.111, 20.437], [10.022, 8.49, 24.686], [3.017, 8.492, 24.679], [8.267, 1.946, 24.301], [3.015, 3.244, 24.672], [10.273, 7.011, 16.868], [10.133, 6.082, 18.664], [10.016, 3.242, 24.677], [4.766, 0.473, 22.912], [9.979, 9.599, 21.096], [2.12, 0.43, 14.867], [6.486, 9.604, 21.056], [4.759, 9.437, 19.037], [2.992, 5.737, 19.075], [5.013, 8.516, 17.081], [4.769, 5.726, 22.908], [8.214, 7.01, 18.709], [6.515, 3.243, 24.667], [3.028, 4.503, 21.054], [3.015, 9.86, 23.205], [6.536, 0.118, 19.251], [3.022, 6.049, 24.725], [6.509, 7.023, 20.784], [8.269, 0.47, 22.917], [10.004, 4.365, 21.192], [1.548, 7.303, 18.704], [2.82, 9.191, 17.001], [3.017, 0.803, 24.728], [1.179, 9.974, 19.23], [1.265, 0.471, 22.918], [4.764, 3.2, 22.713], [6.517, 9.861, 23.205], [6.564, 4.046, 20.882], [6.519, 6.05, 24.724], [6.593, 9.887, 17.392], [8.273, 3.194, 22.715], [8.27, 5.723, 22.913], [9.844, 0.289, 19.175], [4.586, 3.146, 20.538], [4.766, 1.949, 24.297], [4.77, 7.196, 24.303], [10.018, 6.048, 24.729], [10.019, 4.609, 23.201], [10.362, 2.124, 19.917], [1.269, 7.194, 24.307], [2.515, 5.555, 17.09], [6.52, 8.492, 24.677], [3.035, 7.083, 20.689], [4.768, 8.448, 22.721], [6.515, 0.803, 24.725], [1.351, 8.427, 20.523], [3.072, 9.59, 21.078], [6.54, 5.598, 19.15], [9.998, 10.461, 14.225], [4.517, 3.603, 15.865], [2.779, 2.112, 20.272], [6.627, 7.683, 16.028], [4.002, 7.201, 15.846], [8.417, 8.574, 17.106], [7.989, 1.483, 19.598], [3.136, 0.418, 18.973], [1.496, 4.09, 9.566], [5.199, 1.555, 19.562], [5.395, 7.762, 14.196], [8.308, 9.42, 19.219], [1.055, 4.192, 14.107], [0.179, 7.708, 12.306]]}, "structure_after_r2SCAN": {"cell_angstrom": [10.5, 10.5, 30.0], "elements": "O O O Si O O Si O O Si Si Si O O Si Si O Si O Si O Si Si Si O O Si O Si O O O Si Si O O Si O O Si O O Si O O O O O O O O O O Si O Si Si O O Si O O O O O O O O Si O O O O O O O Hf Hf Hf Hf Hf Hf O Hf O Hf O O O O Hf O Hf O O O Hf O O Hf O O O O O O Hf Hf O O O O Hf Hf O O O O O O O O O O Hf O O O O O Hf Hf Hf Hf O Hf O Hf O O O O O Hf O Gd Cs Cs O O O Gd O Gd Cs O Gd O Cs O", "tags": "1001000010000011101111011111001000101000010000101111001100011000011101012112222121111112122211222211221111112121212121112122212122112222121212211111111111111111", "positions_angstrom": [[1.876, 9.139, 12.168], [1.394, 6.51, 7.526], [8.62, 4.161, 5.269], [1.706, 7.601, 12.56], [8.257, 10.079, 8.808], [5.277, 7.773, 5.74], [3.845, 8.242, 6.308], [9.301, 0.424, 6.707], [4.897, 8.288, 10.258], [4.896, 7.31, 9.019], [1.675, 0.043, 8.894], [8.517, 4.153, 8.397], [9.757, 8.275, 7.44], [2.667, 0.768, 7.857], [7.985, 10.29, 10.38], [6.965, 2.448, 11.219], [5.548, 2.277, 12.053], [6.628, 7.547, 6.594], [4.377, 5.93, 9.76], [2.752, 0.056, 12.091], [3.996, 2.201, 9.941], [9.558, 7.587, 11.103], [4.367, 3.67, 6.311], [5.512, 9.414, 11.221], [8.133, 1.24, 11.214], [10.15, 4.45, 11.869], [8.728, 4.873, 11.377], [1.985, 7.251, 14.102], [2.022, 5.938, 6.144], [6.277, 7.185, 8.161], [8.957, 9.131, 11.053], [3.202, 4.806, 6.177], [3.911, 0.792, 6.847], [8.727, 9.536, 7.358], [6.513, 2.655, 9.654], [3.847, 7.892, 7.912], [3.871, 10.428, 15.118], [3.892, 2.138, 5.889], [4.679, 3.568, 7.901], [0.535, 7.675, 8.247], [0.061, 2.708, 6.438], [7.587, 3.788, 11.903], [7.195, 4.681, 5.939], [7.486, 8.92, 6.527], [1.434, 8.998, 8.49], [0.747, 5.16, 5.427], [5.285, 9.686, 14.75], [3.81, 9.864, 6.066], [10.376, 7.214, 9.701], [6.372, 10.348, 10.243], [6.537, 8.892, 12.294], [2.806, 1.79, 12.235], [7.202, 4.192, 7.477], [10.064, 4.243, 6.088], [8.392, 6.51, 11.571], [3.979, 5.755, 11.373], [5.148, 2.332, 8.829], [7.341, 6.294, 5.878], [0.371, 0.977, 8.693], [4.013, 2.579, 11.517], [2.082, 0.25, 10.445], [2.702, 7.331, 5.554], [9.688, 4.899, 7.54], [8.979, 2.593, 8.513], [5.714, 4.137, 5.461], [2.564, 6.57, 11.608], [3.618, 4.158, 11.622], [8.429, 4.859, 9.776], [9.943, 1.676, 7.562], [5.095, 6.093, 12.428], [5.21, 1.019, 7.843], [4.305, 10.246, 11.784], [10.659, 0.9, 24.086], [4.055, 1.23, 16.066], [1.8, 4.765, 18.553], [1.91, 3.293, 22.07], [3.662, 4.711, 22.552], [1.91, 2.048, 23.658], [8.916, 7.293, 23.661], [2.585, 7.363, 16.009], [7.162, 4.712, 22.551], [9.136, 3.302, 19.825], [5.235, 4.45, 18.346], [8.95, 8.196, 20.047], [10.305, 10.509, 16.641], [5.341, 8.282, 20.003], [5.341, 7.09, 18.101], [8.921, 8.542, 22.079], [9.223, 4.549, 18.278], [1.912, 5.821, 22.271], [10.663, 9.957, 22.564], [1.913, 8.542, 22.078], [1.894, 3.421, 20.007], [10.78, 7.232, 19.904], [10.666, 8.589, 24.041], [3.661, 8.591, 24.034], [8.911, 2.046, 23.656], [3.66, 3.343, 24.026], [10.892, 6.925, 16.413], [10.736, 6.087, 18.215], [10.66, 3.342, 24.032], [5.411, 0.572, 22.268], [10.606, 9.727, 20.46], [2.812, 0.159, 13.934], [7.12, 9.726, 20.411], [5.376, 9.548, 18.383], [3.64, 5.805, 18.542], [5.662, 8.559, 16.519], [5.413, 5.825, 22.263], [8.888, 7.096, 18.209], [7.159, 3.342, 24.022], [3.671, 4.566, 20.426], [3.659, 9.959, 22.56], [7.171, 0.208, 18.605], [3.666, 6.148, 24.08], [7.13, 7.154, 20.166], [8.913, 0.569, 22.272], [10.636, 4.465, 20.535], [2.219, 7.396, 18.147], [3.349, 9.31, 16.314], [3.661, 0.902, 24.082], [1.817, 10.077, 18.611], [1.909, 0.57, 22.273], [5.409, 3.299, 22.068], [7.161, 9.96, 22.56], [7.209, 4.107, 20.234], [7.163, 6.149, 24.079], [7.234, 9.941, 16.757], [8.917, 3.293, 22.07], [8.914, 5.822, 22.268], [10.484, 0.376, 18.559], [5.227, 3.203, 19.893], [5.41, 2.048, 23.652], [5.414, 7.295, 23.658], [10.662, 6.147, 24.084], [10.663, 4.708, 22.556], [10.992, 2.218, 19.278], [1.913, 7.294, 23.662], [3.173, 5.583, 16.575], [7.164, 8.591, 24.032], [3.672, 7.181, 20.137], [5.412, 8.547, 22.076], [7.159, 0.902, 24.08], [2.005, 8.541, 19.917], [3.72, 9.698, 20.444], [7.158, 5.708, 18.52], [10.233, 11.018, 13.657], [5.132, 3.807, 15.216], [3.418, 2.208, 19.573], [7.236, 7.506, 15.724], [4.572, 7.27, 15.326], [9.108, 8.574, 16.513], [8.626, 1.565, 18.948], [3.748, 0.545, 18.182], [1.398, 3.996, 9.655], [5.837, 1.666, 18.825], [6.081, 7.48, 13.745], [8.948, 9.516, 18.578], [1.128, 4.352, 14.236], [0.088, 7.416, 12.337]]}, "run_times": ["melt and quench of 2 cells with the learned potential PET-MAD, 64 runs (160 atoms): 2,176 to 5,678 s each on 4 vCPUs (AMD EPYC, Intel Xeon).", "r²SCAN relaxation in VASP, 126 runs (160 atoms): 1,190 to 7,216 s each on 16 vCPUs (AMD EPYC, Intel Xeon).", "HSE06 single point in VASP, 4 runs (160 atoms): 1,273 to 1,780 s each on 16 vCPUs (AMD EPYC, Intel Xeon)."]}